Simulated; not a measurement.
{"formula": "K3Sr2USe6", "space_group": "C2/m", "property": "effective masses", "method": {"name": "r²SCAN+rVV10 without spin–orbit coupling or phonons, as the bare bands' conductivity masses, averaged over each edge's carriers at 300 K", "program": "The DFT code and BoltzTraP2 26.3.1"}, "notes": ["A carrier's mass is the harmonic mean over directions.", "The distance to the next band is the least at one k-point, among the states within 0.1 eV of the edge.", "The masses are averaged over magnetic domains.", "The moments are held in their order, which a real crystal may have lost at 300 K. Another order, even of nearly the same energy, can halve or double a heavy mass.", "Values are capped at 50 mₑ. A heavier mass is only rough, and the interpolation's noise can make it far too light.", "In reality an actinide's 5f bands are much changed by spin–orbit coupling and by correlation, which are left out, so the figures for any edge that is made of them are only a rough guide.", "The remaining notes are on the crystal's structure and ground state.", "A partly filled 5f shell has several states in r²SCAN, and a calculation can end in one that is up to 0.1 eV per atom above the lowest, with another gap and another ranking of the magnetic orders.", "The ground state's moments on uranium are the spins alone, without the orbital moments that spin–orbit coupling brings. The real moments on uranium, and their order, may be quite different, or they may vanish.", "r²SCAN puts the filled 5f levels of uranium too high and the empty ones too low, so the real gap may be much wider than r²SCAN's.", "With spin–orbit coupling a gap in r²SCAN+rVV10 is usually too narrow, so it needn't be nearer the real one than the gap without.", "r²SCAN+rVV10 can choose the wrong magnetic order, or give one to a crystal that really has none."], "caution": "Some of these results are doubtful; see the notes after them.", "values": {"electron_mass_mₑ": 6.4, "electron_masses_by_direction_mₑ": {"along b": 3.5, "at 2° from a": 9.4, "at 2° from the normal to the ab plane": 13}, "electron_density_of_states_mass_mₑ": 6.2, "effective_density_of_conduction_states_at_300_K_per_cm3": 3.9e+20, "distance_to_the_next_conduction_band_of_its_spin_eV": 0.01, "hole_mass_mₑ": "over 50", "hole_masses_by_direction_mₑ": {"along a": "over 50", "along b": "over 50", "normal to the ab plane": "over 50"}, "hole_density_of_states_mass_mₑ": 21, "effective_density_of_valence_states_at_300_K_per_cm3": 2.5e+21, "distance_to_the_next_valence_band_of_its_spin_eV": 0.19}, "structure": {"cell": {"a": 7.57, "b": 13.094, "c": 7.92, "beta": 108.69}, "sites": [["K", "2a", 0, 0, 0], ["K", "4g", 0, 0.327, 0], ["Sr", "4h", 0, 0.1661, 0.5], ["U", "2d", 0, 0.5, 0.5], ["Se", "4i", 0.2708, 0, 0.713], ["Se", "8j", 0.2223, 0.3486, 0.7127]], "relaxed_in": "r²SCAN+rVV10", "starting_structure": "a calculated one from the Alexandria database"}, "ground_state": {"method": "r²SCAN+rVV10", "program": "dft", "energy_above_hull_meV_per_atom": 0, "magnetic_order": "antiferromagnetic"}, "notes_on_the_results": {"notes": ["Holes: 3000 mₑ along a, 4600 along b and 8700 normal to the ab plane, with a harmonic mean of 4500. Their density-of-states mass, with all bands and valleys, is 21.4 mₑ. At the edge's own wavevector, the next band of its spin lies 0.30 eV lower. Among the states within 0.1 eV of the edge, that vertical distance falls to about 0.19 eV.", "HSE06 puts a band edge in another valley, so the masses may differ from these.", "The magnetic cell is twice as large as the crystal's primitive cell. That folds the bands, so the next band can be the same one, brought from another wavevector.", "The remaining notes are on the crystal's structure and ground state.", "The spins lie 7.6 Å or more apart and hardly couple, so they would be paramagnetic at all but the lowest temperatures.", "The ground state's band edges weren't searched for again with spin–orbit coupling, so its gap with that may be too wide."], "on_the_method": {"known_error": "We have no test on magnets or on bands as narrow as its electrons' and holes', whose masses depend strongly on the functional, and whose real carriers often hop as small polarons."}}, "run_times": {"this_property": ["r²SCAN+rVV10 single point with band energies, 6 runs (24 atoms, 64 k-points, spin-polarised): from 90 s (bands at 28 k-points) to 5.0 min (bands at 320 k-points) on 16 vCPUs, summing to 20 min.", "BoltzTraP2, band interpolation and Boltzmann transport (24 atoms, 24 bands, 328 irreducible k-points): 8 s on 4 vCPUs (AMD EPYC).", "Together these used 5.2 vCPU-hours."]}}